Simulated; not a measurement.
{"formula": "In4As3P", "space_group": "P-43m", "property": "electric field gradients and quadrupole couplings", "method": {"name": "r²SCAN+rVV10", "program": "dft", "known_error": "In our tests on 74 crystals, 83 quadrupole couplings of various elements lay typically 10% from the measured ones, and within 25% four times in five, though small ones can be far off."}, "notes": ["The gradients are for atoms at rest. Vzz is the tensor's principal value of largest size. A coupling is the size of eQVzz/h, for the isotope's tabulated quadrupole moment Q (Stone, IAEA, INDC(NDS)-0833, 2021).", "Spin–orbit coupling is left out, which can move the gradients at and beside In. In our tests it moved some heavy elements' by next to nothing, and Bi's in Bi₂Se₃ by over half."], "caution": "The crystal's structure or ground state is in some doubt; see the notes after the results.", "structure": {"cell": {"a": 6.032}, "sites": [["In", "4e", 0.246, 0.246, 0.246], ["As", "3c", 0, 0.5, 0.5], ["P", "1a", 0, 0, 0]], "relaxed_in": "r²SCAN+rVV10", "starting_structure": "an ordered model of a disordered alloy, made by putting other elements into a structure from the Materials Project or the Crystallography Open Database and relaxing it with the learned potential PET-OMat"}, "values": {"sites": {"In": {"Vzz_1e21_V_per_m2": -0.76, "asymmetry": 0.0, "isotope": "115In", "quadrupole_coupling_size_MHz": 14.2, "highest_NQR_line_MHz": 2.37}, "As": {"Vzz_1e21_V_per_m2": -1.32, "asymmetry": 0.0, "Vzz_axis": "along ⟨100⟩", "isotope": "75As", "quadrupole_coupling_size_MHz": 9.91, "highest_NQR_line_MHz": 4.95}, "P": {"Vzz_1e21_V_per_m2": 0.0}}}, "ground_state": {"method": "r²SCAN+rVV10", "program": "dft", "energy_above_hull_meV_per_atom": 3, "magnetic_order": "none"}, "notes_on_the_results": {"notes": ["Among the atoms of As, Vzz lies along 3 different directions.", "By Löwdin's projections, As's p orbital along the axis of Vzz holds 1.26 electrons, and the two across it 1.25 each on average. These counts move charge from anions to cations, so they compare only between sites with like neighbours, and to about 0.03 electron. In our tests an imbalance of under 0.2 electron followed the gradient poorly.", "The remaining notes are on the crystal's structure and ground state.", "In r²SCAN+rVV10, a gap as narrow as this crystal's is often half the real one, or less."]}, "run_times": {"this_property": ["r²SCAN+rVV10 single point with electric field gradients (8 atoms, 256 k-points): 9 s on 4 vCPUs (AMD EPYC).", "r²SCAN+rVV10 single point (8 atoms, 256 k-points): 12 s on 4 vCPUs (AMD EPYC).", "Together these used 84 vCPU-seconds."]}}